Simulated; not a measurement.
{"formula": "Sr3Sc2Ge3O12", "space_group": "Ia-3d", "property": "refractive index and optical absorption", "method": {"name": "r²SCAN by independent particles, moved to HSE06's gap, without excitons, local fields, phonons or spin–orbit coupling", "program": "dft", "known_error": "In our tests on 54 crystals with direct gaps over 1.2 eV, it missed the refractive index measured below the gap by 3% on average, while Abbe numbers were about a quarter too high, and absorption near the edge was often only half the measured."}, "notes": ["The remaining notes are on the crystal's structure and ground state.", "The gap in r²SCAN is typically 20 to 30% too narrow, by our tests."], "structure": {"cell": {"a": 12.809}, "sites": [["Sr", "24c", 0.125, 0, 0.25], ["Sc", "16a", 0, 0, 0], ["Ge", "24d", 0.375, 0, 0.25], ["O", "96h", 0.0385, 0.0483, 0.6534]], "relaxed_in": "r²SCAN", "starting_structure": "a calculated one from the Materials Project"}, "values": {"refractive_index_at_long_wavelengths": 1.82, "electronic_permittivity": 3.31, "refractive_index_at_589_nm": 1.84, "abbe_number": 48, "onset_of_direct_absorption_at_1_per_μm_eV": 5.43, "onset_above_band_gap_eV": 0.19, "onset_of_direct_absorption_at_10_per_μm_eV": 6.76, "direct_absorption_at_589_nm_per_μm": 0, "efficiency_of_an_ideal_solar_cell_0.5_μm_thick_by_direct_absorption_percent": 0.0}, "ground_state": {"method": "r²SCAN", "program": "dft", "energy_above_hull_meV_per_atom": 0, "magnetic_order": "none"}, "notes_on_the_results": {"notes": ["Every transition is moved up by 1.20 eV, which makes the least direct gap 5.24 eV, as in HSE06. That is also its band gap.", "The transition across r²SCAN's least direct gap, at Γ, is weak: its Kane energy 2|p|²/m is 0.72 eV, as a mean over polarisations. That is summed over the 3 transitions within about 0.03 eV of the lowest. The first transition at that point whose mean Kane energy is 1 eV or more lies 0.19 eV higher.", "Up to 12 eV, the mean ε₂, smoothed by 0.1 eV, has peaks of 4.1 at 8.4 eV and 3.7 at 9.5 eV.", "The onsets share the error of HSE06's gap. In our tests on crystals other than halides to which it gave 4 to 6 eV, HSE06 missed 14 measured band gaps by 0.4 eV on average, nearly always too narrow, and 28 edges of absorption by as much, either way."]}, "run_times": {"this_property": ["HSE06 single point (80 atoms, 2×2×2 k-mesh): 25 s on 32 vCPUs (AMD EPYC).", "r²SCAN single point with independent-particle optics (80 atoms, 3×3×3 k-mesh, 660 bands, k·p interpolation between the k-points): 11 min on 4 vCPUs (Intel Xeon Platinum 8259CL).", "r²SCAN single point with independent-particle optics (80 atoms, 3×3×3 k-mesh, 1 k-point for the optics, 233 empty bands): 2.1 min on 4 vCPUs (AMD EPYC 9R45).", "Together these used 66 vCPU-minutes."]}}